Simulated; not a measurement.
{"formula": "CsMnF3", "space_group": "P6_3/mmc", "property": "orbital make-up of the electronic states", "method": {"name": "r²SCAN+U (U = 1.7 eV on Mn), with Löwdin's projections of the states", "program": "our DFT code", "known_error": "In our tests on eleven compounds of Cr to Ni, VASP's U, which acts on other orbitals than our DFT code's, gave the d states 1 to 9 points more of the valence edge, in one made the lowest empty state another band's, and moved the d states' centre up by up to 0.4 eV and the anion's p down by up to 0.6 in the five where those were compared, while another choice of orbitals often changes a share by 10 to 60% of itself."}, "notes": ["Our DFT code projects the states on free atoms' orbitals, made orthogonal by Löwdin's method, and our own script averages over energy, so counts and shares are approximate.", "A shell's centre is the mean energy of the middle 80% of its filled states, over all its element's atoms, and its marks are the means around their 10% and 90% points. Its count includes its share of the bonds, so a formally empty shell has one too.", "What a shell has below the lowest energy that is counted, as in the 2s bands of N, O and F, is left out, so its count can be short.", "Energies are from the valence-band top, and states are counted down to −12 eV, or −17 for Cs 5p. A shell may have gaps between its marks, so its centre is a mean and needn't be a level. Weight in a distant band can pull a mark far out, and the centre too.", "The U lowers the filled states of the shell that it acts on and raises the empty ones, so these figures depend on its size.", "The shares of the highest filled and the lowest empty state are means over any states that are degenerate with them. Those within 0.3 eV can differ, since a flatter band nearby can outweigh that state.", "The empty d shell of Cs isn't projected on, so the other atoms' shares take in part of that weight.", "These states are calculated without spin–orbit coupling, which would split Cs 5p.", "The remaining notes are on the crystal's structure and ground state.", "In our tests on five chlorides and bromides, the gap in r²SCAN with a U was up to 1.5 eV too narrow. We have tested no fluoride, whose gap may be several eV too narrow.", "r²SCAN+U can choose the wrong magnetic order, or give one to a crystal that really has none."], "caution": "Some of these results are doubtful; see the notes after them.", "structure": {"cell": {"a": 6.235, "c": 15.131}, "sites": [["Cs", "2b", 0, 0, 0.25], ["Cs", "4f", "1/3", "2/3", 0.0975], ["Mn", "2a", 0, 0, 0], ["Mn", "4f", "1/3", "2/3", 0.6515], ["F", "6h", 0.5222, 0.0444, 0.25], ["F", "12k", 0.1654, 0.3308, 0.5791]], "relaxed_in": "r²SCAN+U (U = 1.7 eV on Mn)", "starting_structure": "a calculated one from the Materials Project"}, "values": {"filled_shells": {"Cs 5p": {"electrons_per_atom": 6.0, "centre_eV": -6.69, "lower_mark_eV": -7.0, "upper_mark_eV": -5.0}, "Mn 3d": {"electrons_per_atom": 5.1, "centre_eV": -1.62, "lower_mark_eV": -4.6, "upper_mark_eV": -0.1}, "F 2p": {"electrons_per_atom": 5.8, "centre_eV": -3.62, "lower_mark_eV": -5.2, "upper_mark_eV": -2.3}}, "shares_within_0.3_eV_of_the_valence_band_top_percent": {"Mn 3d": 70, "F 2p": 28, "the rest": 2}, "shares_within_0.3_eV_of_the_conduction_band_bottom_percent": {"F 2p": 2, "Mn 3d": 2, "the rest": 96}, "shares_of_the_highest_filled_state_percent": {"Mn 3d": 67, "F 2p": 31, "the rest": 2}, "shares_of_the_lowest_empty_state_percent": {"Mn 3d": 1, "F 2p": 1, "the rest": 98}}, "ground_state": {"method": "r²SCAN+U", "program": "our DFT code", "energy_above_hull_meV_per_atom": 0, "magnetic_order": "antiferromagnetic"}, "notes_on_the_results": {"notes": ["The highest energy at which Cs 5p holds most of the states is −6.28 eV, and the next band begins 0.65 eV above that.", "The rest of the states lies in shells that aren't named, such as most elements' outer s, or in no orbital, as between the atoms. At the conduction-band bottom it is so large that the named shells are a poor description. Most metals' empty p shells aren't projected on, so their neighbours' counts and shares take in part of that weight."]}, "run_times": {"this_property": ["Our DFT code, r²SCAN+U single point with density of states (30 atoms, 75 k-points, 484-point k-mesh for the density of states, spin-polarised): 1.8 min on 16 vCPUs (AMD EPYC)."]}}